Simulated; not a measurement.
{"formula": "CsPbI2Br", "space_group": "I4/mcm", "property": "refractive index and optical absorption", "method": {"name": "r²SCAN+rVV10 by independent particles, moved to HSE06's gap, without excitons, local fields, phonons or spin–orbit coupling", "program": "dft", "known_error": "In our tests on 54 crystals with direct gaps over 1.2 eV, it missed the refractive index measured below the gap by 3% on average, while Abbe numbers were about a quarter too high, and absorption near the edge was often only half the measured."}, "notes": ["The onsets share the error of HSE06's gap. In our tests on 56 compounds of Tl, Pb or Bi, HSE06 without spin–orbit coupling missed the measured gap by 0.5 eV on average, and was usually too wide.", "If this is a halide perovskite, its gap with the coupling is far too narrow: in our tests by 0.5 eV with germanium, and in static cubic cells by 1.1 to 2.1 with tin and 1.5 with lead.", "The remaining notes are on the crystal's structure and ground state.", "Without spin–orbit coupling, the gap in r²SCAN+rVV10 of a compound of Pb, Bi or Po can be far wider than the real one, as it is in PbTe and Bi₂Te₃.", "With spin–orbit coupling a gap in r²SCAN+rVV10 is usually too narrow, so it needn't be nearer the real one than the gap without."], "caution": "Some of these results are doubtful; see the notes after them.", "structure": {"cell": {"a": 8.786, "c": 11.901}, "sites": [["Cs", "4b", 0, 0.5, 0.25], ["Pb", "4c", 0, 0, 0], ["I", "8h", 0.2022, 0.7022, 0], ["Br", "4a", 0, 0, 0.25]], "relaxed_in": "r²SCAN+rVV10", "starting_structure": "a calculated one from the Alexandria database"}, "values": {"refractive_index_at_long_wavelengths": 2.21, "electronic_permittivity": 4.86, "refractive_index_at_589_nm": 2.51, "refractive_index_at_589_nm_by_polarisation": {"across c": 2.58, "along c": 2.35}, "birefringence_at_long_wavelengths": 0.131, "birefringence_at_589_nm": 0.235, "abbe_number": null, "onset_of_direct_absorption_at_1_per_μm_eV": 2.19, "onset_above_band_gap_eV": 0.04, "onset_of_direct_absorption_at_10_per_μm_eV": 2.84, "direct_absorption_at_589_nm_per_μm": 0, "efficiency_of_an_ideal_solar_cell_0.5_μm_thick_by_direct_absorption_percent": 18.1}, "ground_state": {"method": "r²SCAN+rVV10", "program": "dft", "energy_above_hull_meV_per_atom": 48, "magnetic_order": "none"}, "notes_on_the_results": {"notes": ["Every transition is moved up by 0.23 eV, which makes the least direct gap 2.15 eV, as in HSE06. That is also its band gap.", "The transition across r²SCAN+rVV10's least direct gap, at Γ, is allowed: its Kane energy 2|p|²/m is 9.58 eV, as a mean over polarisations (11 across c and 7.6 along c). That is summed over the 3 transitions within about 0.03 eV of the lowest.", "Up to 9 eV, the mean ε₂, smoothed by 0.1 eV, has peaks of 6.1 at 3.8 eV and 5.0 at 7.3 eV.", "The mean index rises by 0.2689 from 656 to 486 nm, for an Abbe number of 5.6, which doesn't count, since the crystal absorbs at or near those wavelengths.", "Sunlight (AM1.5G) offers 11.5 mA/cm² above the band gap of 2.15 eV, of which a film 500 nm thick on a mirror, with no reflection at its front, absorbs 10.6. With only the radiative loss of a perfect absorber with that gap, a film's efficiency would be 18.1%.", "Spin–orbit coupling, which is left out, narrows the least direct gap by 1.27 eV, and may move the onsets by as much. The absorption at 589 nm could then be much stronger. A solar cell's efficiency could be far from this one."]}, "run_times": {"this_property": ["HSE06 single point with band energies (10 atoms, 3×3×3 k-mesh, bands at 2 k-points): 34 s on 16 vCPUs (Intel Xeon).", "r²SCAN+rVV10 single point with independent-particle optics (10 atoms, 75 k-points, 140 bands, k·p interpolation between the k-points): 1.9 min on 4 vCPUs (Intel Xeon).", "r²SCAN+rVV10 single point with independent-particle optics (10 atoms, 75 k-points, 1 k-point for the optics, 24 empty bands): 66 s on 4 vCPUs (Intel Xeon).", "Together these used 21 vCPU-minutes."]}}